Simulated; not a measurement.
{"material": "amorphous SiO₂/largely crystalline HfO₂ with an oxide layer of U, at 10.9×10¹⁴ cations/cm²", "family": "thinner and thicker dipole layers between amorphous silica and largely crystalline hafnia", "design": {"dopant": "U", "codopant": null, "share": 50, "cations": 12}, "added_cations_1e14_per_cm2": {"U": 10.88}, "method": "Learned potentials made this structure. NEP89 quenched the two films, and PET-MAD relaxed them, and then, with every mass set to 25 u, melted the middle of the stack at 5000 K, held it at 3200 K for 4.5 ps, cooled it to 1400 K in 9 ps and then to 100 K, and relaxed it. r²SCAN in our DFT code at 500 eV (PAW, Γ point, dipole correction) then relaxed it for up to 12 steps, towards 0.12 eV/Å. Atoms tagged 0 stayed where the potentials put them, and those tagged 2 moved as one body. The undoped stacks' and crystalline oxides' values were calculated beforehand in our DFT code, with the same PAW files. A threshold shift is the vacuum step of a blank, which is the same stack with a layer of HfO₂, less this stack's. The blank's layer has as many cations as this one. What HSE06 adds to the blank is taken from a blank with eight. No cell was tested for whether bonds still join the silica to the hafnia.", "check_against_measurements": {"summary": "At these doses this method failed its check, on La, Al and Y. With 4 cations their shifts from the blank were 0.165 V off (root mean square), where predicting no shift gives 0.166, and with 12 they were 0.37 V off, against 0.29. From the stack with no layer, which wasn't the check's zero, they were 0.05 and 0.20 V off. At both doses the three came out in the measured order, and differences between them were 0.04 and 0.31 V off, against 0.26 and 0.47 for predicting none. The measured values were interpolated or scaled from other doses. The other elements, and the gap, thickness and energy, are unchecked.", "properties": {}}, "limits": "There is no silicon channel, gate metal or fixed charge, and the layer was put at the interface by hand. The potentials have no explicit long-range electrostatics. PET-MAD's energies favour large dipoles more than r²SCAN's do, so it probably exaggerates differences between layers. The slab's free faces can set its gap. The melt's height is fixed by an assumed volume for each oxide, which the added thickness mostly repeats.", "zero_of_the_shifts": "The blank only adds HfO₂ to HfO₂, which should shift nothing, yet its vacuum step lies 0.41 ± 0.05 V from that of the stack with no layer, for an unknown cause. So the zero of these shifts is unsure by about that much, and those from the blank were mostly more negative than the measured ones. This layer's mean shift is negative from the blank and positive from the stack with no layer, so the calculation doesn't show which way it moves a threshold.", "cells": 117, "threshold_shift_V": {"mean": -0.301, "standard_error": 0.068}, "added_thickness_angstrom": {"mean": 6.267, "standard_error": 0.027}, "slab_gap_r2SCAN_plus_HSE06_opening_eV": {"mean": 2.73, "standard_error": 0.044}, "energy_per_cation_from_crystalline_oxide_eV": {"mean": 0.376, "standard_error": 0.023}, "single_cells_shifts_V": [-0.46, 0.37, 1.48, 1.7, -0.57, -0.48, 0.32, -1.25, -1.43, 0.68, -0.1, -0.92, 0.65, 0.19, -0.1, 0.22, -2.13, 0.36, -1.21, -0.47, -1.01, -0.11, -1.01, -1.28, -1.38, 0.19, -0.6, -0.39, -0.4, -0.57, -0.95, -0.08, -0.15, 0.81, -0.32, -0.59, -0.14, 0.59, -1.56, 0.02, -0.9, -0.94, -0.48, 0.55, -0.07, -0.62, -0.21, -0.19, 0.02, 0.54, 1.05, -0.99, 1.98, -0.77, -0.51, -0.96, -0.47, 0.77, -0.12, -1.03, 0.78, -0.87, -0.27, -0.76, -0.34, -0.95, -0.08, 0.08, -1.17, 0.99, -0.25, -0.64, 0.32, -0.84, -0.91, 0.38, -1.08, -1.06, 0.27, 0.39, -1.19, -0.09, 1.11, -0.36, 0.56, -0.3, -1.17, -0.14, -1.02, -0.29, -1.21, -1.34, 0.77, -0.04, 0.12, -0.25, -1.71, -0.03, 0.15, -1.05, 0.28, -0.9, -0.35, -0.61, -0.46, -1.19, -0.11, -0.22, -0.62, -1.62, 0.42, 0.01, 0.78, -0.43, -0.82, -0.09, -0.32], "report": "Means over 117 cells, each ± its standard error. Learned potentials melted, quenched and relaxed them, and r²SCAN relaxed their middles further.\nLeft out: 11 because the gap was under 0.2 eV.\nThreshold shift from the blank: −0.30 ± 0.07 V. Single cells scatter by 0.74 V, with quartiles of −0.90, −0.32 and +0.15 V.\nThat is a dipole of −0.07 ± 0.02 D for each added cation, counted positive where the hafnia's side is positive.\nFrom the stack with no layer, the shift would be +0.10 ± 0.07 V. At this dose that zero came nearer the measurements, on the three elements that were compared. The two zeros give opposite signs here.\nFormal ionic charges on the same atoms, with no electronic screening, would give −0.16 ± 0.55 V from the blank.\nIn 4 of the cells, HSE06 at fixed atoms moves the shift by +0.01 ± 0.04 V. That isn't included.\nNo measured shift was compared for U.\nU: effective coordination number 4.2, with U–O bonds of 1.99 Å. Of its oxygens, 18% also bind Si and 39% Hf. Its depths have a standard deviation of 2.7 Å.\nAgainst the stack with no layer, Si–O–Si bridges change by −0.9 ± 0.2 a cell, and oxygens on just one Si by +2.0 ± 0.4. Against the blank, whose HfO₂ itself opens about two bridges, they change by +1.4 ± 0.2 and −2.8 ± 0.4.\nThickness added to the stack with no layer: +6.27 ± 0.03 Å. The melt was held 6.03 Å taller, by an assumed 55.4 Å³ for each added cation with its oxygen, so this thickness mostly repeats an input.\nGap of the whole slab: 2.73 ± 0.04 eV, against 5.09 in the blank. It is r²SCAN's mean of 1.34 eV, plus the 1.39 eV that HSE06 adds in 4 of the cells.\nIn r²SCAN the highest filled state lies 88% on O, 8% on U, with 41% in the two unmelted outer layers. In r²SCAN the lowest empty state lies 90% on U, 10% on O, with 0% in the two unmelted outer layers. A state's shares are as our DFT code divides it among the atoms, and another division would give other shares.\nEnergy to take in a cation from UO₃ (space group 19, relaxed in r²SCAN in VASP): +0.38 ± 0.02 eV. It includes what the fast quench leaves in the glass.\nThe blank's layer has as many cations as this one. What HSE06 adds to the blank is taken from a blank with eight. No cell was tested for whether bonds still join the silica to the hafnia.\nr²SCAN's root mean square force on the melted atoms was 0.40 eV/Å before it relaxed them. The largest force left in a cell has a median of 0.35 eV/Å, and is at most 3.07.", "run_times": ["melt and quench of 2 cells with the learned potential PET-MAD, 64 runs (192 atoms): 3,184 to 7,906 s each on 4 vCPUs (AMD EPYC, Intel Xeon).", "r²SCAN relaxation in our DFT code, 128 runs (192 atoms): 1,016 to 10,690 s each on 16 vCPUs (AMD EPYC, Intel Xeon).", "HSE06 single point in our DFT code, 4 runs (192 atoms): 844 to 1,442 s each on 16 vCPUs (AMD EPYC)."]}